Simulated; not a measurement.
{"pair": "Br–Rb", "atomic_numbers": [35, 37], "series": ["Short-range repulsion between Br and another atom", "Short-range repulsion between Rb and another atom"], "about": "The energy of two neutral atoms as they're pushed together, over that of the separate atoms in the same method. It sets how an ion scatters and slows in plasma etching, sputtering and implantation. Each value is that of the lowest electronic state found with the nuclei at rest. A real collision can be too fast to stay in that state, and can eject electrons, and in a solid the neighbours change the last few eV.", "method": "All-electron calculations in PySCF, spin-unrestricted, with scalar relativity (spin-free X2C), Gaussian nuclei, density fitting and no spin–orbit coupling. The basis is Dyall's uncontracted all-electron triple-zeta one, to which we added even-tempered diffuse functions, and d and f functions in its gaps. It has no counterpoise correction. Of the functionals, r²SCAN is the main one, and only ωB97M-V has a term for dispersion.", "search": "At each distance r²SCAN searched the spins and the numbers of filled σ, π, δ and φ orbitals, in the like double-zeta basis, with real orbitals and the symmetry C2v. It moved one electron at a time, tried the neighbouring distances' configurations and orbitals, and tried opposite spins on the two atoms. The other methods ranked up to twelve of its configurations within 2 eV of its lowest, in that basis. Its own lowest few and each of theirs were then run in the triple-zeta basis, where each method gives its lowest. They all start from r²SCAN's orbitals, so they can miss a state that it puts higher or lacks, as where Hartree–Fock would part the two spins further, or slide into another of the same symmetry. No solution's stability was tested, so one may be a saddle point, and too high. For each free atom, up to eight within 2 eV were run in every method. A d-block atom was also run from every high-spin filling of its s and d orbitals, and of their hybrids. Under about 100 eV, Hartree–Fock then made a like search of its own for the pair, and gives the lower of its two results. MP2 and CCSD(T) weren't run on that search's states.", "correlated_methods": "CCSD(T) is unrestricted MP2 in the triple-zeta basis, plus the difference between CCSD(T) and MP2 in the double-zeta one, without its highest empty orbitals. For the pair it's the lowest over the configurations that are lowest in r²SCAN, ωB97M-V or MP2. A run with an amplitude over 0.6 has broken down, and isn't counted, for the pair or for an atom. CCSD(T) also needs the same Hartree–Fock determinant in both bases. So under 100 eV it isn't given where a jump in the difference between their MP2 correlation energies suggests otherwise, as at about 0.2% of points. MP2 and CCSD(T) correlate the outer 36 of the 72 electrons, and are given only at distances where a gap still lies between those and the rest. In MP2 tests of four heavy pairs that freeze shallow shells, that raised the repulsion by up to 4% at 20 to 110 eV, and by up to 16% at a few eV.", "formulas": "ZBL, Kr–C and Molière aren't calculations of this pair. They're the general screened Coulomb formulas that simulators of sputtering and implantation use, with the last two on Firsov's screening length, as in SDTrimSP's manual (Mutzke et al., report IPP 2019-02).", "numerical_checks": "A sample of 89 pairs was searched again, about twice as widely. Atoms with open d shells are the hardest to search, and there is one such atom in 39 of those pairs, and two in 14. Of the sample's 1845 distances, the second search was over 0.05 eV lower at 5 (at worst by 0.08 eV, for Mg–La at 2.2 Å, or 4% of its energy of 2.11 eV), and the first at 4 (at worst by 0.12 eV, for Br–Zr at 2 Å, or 7.1% of its energy of -1.67 eV). At 24 test geometries of 12 pairs, a much finer grid, exact integrals on the same density, and dropping fewer nearly dependent functions each moved r²SCAN's repulsion by at most 0.004 eV, and at most 0.7%.", "lab_check": "This sort of pair hasn't been checked against measurements, which we have only for pairs of noble gases. Pairs of noble gases missed our check against 26 curves of 14 pairs, which were fitted to the scattering of fast beams between 1954 and 1974, and mostly come from one review (Leonas, Sov. Phys. Usp. 15, 266 (1973)). At the middles of those curves, from 0.4 to 78 eV, r²SCAN's closest approach is off by a mean 5.4% (the mark was 5%, the signed mean is +3.7% and the worst 13%), CCSD(T)'s by 5.4% and the ZBL formula's by 9.7%. In its changes between pairs, of a mean 0.61 Å, r²SCAN is off by 21% (the mark was a third), with the right sign in 219 of the 222 over 0.1 Å.", "free_atoms_in_r²SCAN": {"Br": {"spin": 1, "highest_filled_level_eV": -7.75}, "Rb": {"spin": 1, "highest_filled_level_eV": -2.49}}, "energies_eV": [{"distance_Å": 0.3, "r²SCAN": 8285.7, "LDA": 8265.1, "PBE0": 8280.4, "ωB97M-V": 8285.9, "Hartree–Fock": 8294.5, "ZBL": 8367.7, "Kr–C": 8177.4, "Molière": 8558.2}, {"distance_Å": 0.35, "r²SCAN": 5607.3, "LDA": 5589.2, "PBE0": 5605.0, "ωB97M-V": 5609.3, "Hartree–Fock": 5624.8, "ZBL": 5636.2, "Kr–C": 5521.5, "Molière": 6027.7}, {"distance_Å": 0.4, "r²SCAN": 3887.8, "LDA": 3873.1, "PBE0": 3884.9, "ωB97M-V": 3889.2, "Hartree–Fock": 3897.9, "ZBL": 3927.3, "Kr–C": 3847.0, "Molière": 4381.4}, {"distance_Å": 0.45, "r²SCAN": 2785.8, "LDA": 2773.5, "PBE0": 2783.4, "ωB97M-V": 2787.2, "Hartree–Fock": 2794.9, "ZBL": 2812.2, "Kr–C": 2748.9, "Molière": 3257.4}, {"distance_Å": 0.5, "r²SCAN": 2071.0, "LDA": 2060.7, "PBE0": 2069.3, "ωB97M-V": 2072.4, "Hartree–Fock": 2079.8, "ZBL": 2058.9, "Kr–C": 2005.9, "Molière": 2462.5}, {"distance_Å": 0.6, "r²SCAN": 1138.1, "LDA": 1131.0, "PBE0": 1137.3, "ωB97M-V": 1139.5, "Hartree–Fock": 1144.3, "MP2": 1138.6, "CCSD(T)": 1139.8, "ZBL": 1162.6, "Kr–C": 1123.4, "Molière": 1457.6}, {"distance_Å": 0.7, "r²SCAN": 650.7, "LDA": 645.4, "PBE0": 650.4, "ωB97M-V": 652.0, "Hartree–Fock": 655.8, "MP2": 650.5, "CCSD(T)": 651.6, "ZBL": 691.8, "Kr–C": 663.0, "Molière": 891.1}, {"distance_Å": 0.8, "r²SCAN": 401.8, "LDA": 397.6, "PBE0": 401.8, "ωB97M-V": 403.2, "Hartree–Fock": 406.9, "MP2": 401.8, "CCSD(T)": 402.9, "ZBL": 427.9, "Kr–C": 406.8, "Molière": 556.9}, {"distance_Å": 0.9, "r²SCAN": 262.6, "LDA": 258.9, "PBE0": 262.6, "ωB97M-V": 263.8, "Hartree–Fock": 267.7, "MP2": 262.7, "CCSD(T)": 263.8, "ZBL": 272.8, "Kr–C": 257.0, "Molière": 353.8}, {"distance_Å": 1.0, "r²SCAN": 177.0, "LDA": 173.7, "PBE0": 176.9, "ωB97M-V": 178.0, "Hartree–Fock": 182.0, "MP2": 177.2, "CCSD(T)": 178.3, "ZBL": 178.3, "Kr–C": 166.0, "Molière": 227.6}, {"distance_Å": 1.1, "r²SCAN": 120.5, "LDA": 117.7, "PBE0": 120.6, "ωB97M-V": 121.7, "Hartree–Fock": 125.0, "MP2": 120.7, "CCSD(T)": 121.7, "ZBL": 119.1, "Kr–C": 109.0, "Molière": 147.9}, {"distance_Å": 1.2, "r²SCAN": 82.65, "LDA": 80.1, "PBE0": 82.71, "ωB97M-V": 83.44, "Hartree–Fock": 86.71, "MP2": 82.53, "CCSD(T)": 83.29, "ZBL": 81.06, "Kr–C": 72.49, "Molière": 96.93}, {"distance_Å": 1.3, "r²SCAN": 57.39, "LDA": 54.72, "PBE0": 57.12, "ωB97M-V": 57.59, "Hartree–Fock": 60.83, "MP2": 56.89, "CCSD(T)": 57.56, "ZBL": 56.13, "Kr–C": 48.71, "Molière": 63.97}, {"distance_Å": 1.4, "r²SCAN": 40.43, "LDA": 38.09, "PBE0": 40.18, "ωB97M-V": 40.56, "Hartree–Fock": 43.52, "MP2": 40.04, "CCSD(T)": 40.62, "ZBL": 39.48, "Kr–C": 33.0, "Molière": 42.46}, {"distance_Å": 1.5, "r²SCAN": 28.57, "LDA": 26.83, "PBE0": 28.56, "ωB97M-V": 29.25, "Hartree–Fock": 31.51, "MP2": 28.79, "CCSD(T)": 29.32, "ZBL": 28.17, "Kr–C": 22.5, "Molière": 28.33}, {"distance_Å": 1.6, "r²SCAN": 20.35, "LDA": 18.76, "PBE0": 20.33, "ωB97M-V": 20.86, "Hartree–Fock": 22.97, "MP2": 20.52, "CCSD(T)": 21.03, "ZBL": 20.37, "Kr–C": 15.43, "Molière": 18.99}, {"distance_Å": 1.8, "r²SCAN": 8.865, "LDA": 7.633, "PBE0": 8.87, "ωB97M-V": 9.203, "Hartree–Fock": 11.58, "MP2": 9.021, "CCSD(T)": 9.486, "ZBL": 11.03, "Kr–C": 7.345, "Molière": 8.627}, {"distance_Å": 2.0, "r²SCAN": 2.502, "LDA": 1.568, "PBE0": 2.522, "ωB97M-V": 2.697, "Hartree–Fock": 4.633, "MP2": 2.6, "CCSD(T)": 2.96, "ZBL": 6.213, "Kr–C": 3.545, "Molière": 3.968}, {"distance_Å": 2.2, "r²SCAN": -0.982, "LDA": -1.671, "PBE0": -0.927, "ωB97M-V": -0.86, "Hartree–Fock": 0.737, "MP2": -0.917, "CCSD(T)": -0.634, "ZBL": 3.61, "Kr–C": 1.73, "Molière": 1.844}, {"distance_Å": 2.4, "r²SCAN": -2.8, "LDA": -3.302, "PBE0": -2.71, "ωB97M-V": -2.715, "Hartree–Fock": -1.358, "MP2": -2.745, "CCSD(T)": -2.516, "ZBL": 2.15, "Kr–C": 0.851, "Molière": 0.864}], "closest_approach": {"about": "The turning point of a head-on collision with that energy in the centre-of-mass frame, by interpolating each method's energies.", "values": [{"energy_eV": 1, "distance_Å": {"r²SCAN": 2.072, "LDA": 2.027, "PBE0": 2.073, "ωB97M-V": 2.08, "Hartree–Fock": 2.182, "MP2": 2.076, "CCSD(T)": 2.093, "ZBL": 2.709, "Kr–C": 2.354, "Molière": 2.361}, "formulas'_errors_in_%_of_r²SCAN's_distance": {"ZBL": 30.8, "Kr–C": 13.7, "Molière": 14.0}, "of_the_methods_but_Hartree–Fock": {"spread_in_%_of_r²SCAN's_distance": 3.2, "against_ZBL": "all stop the atoms closer together"}}, {"energy_eV": 3, "distance_Å": {"r²SCAN": 1.979, "LDA": 1.94, "PBE0": 1.98, "ωB97M-V": 1.987, "Hartree–Fock": 2.07, "MP2": 1.983, "CCSD(T)": 1.998, "ZBL": 2.271, "Kr–C": 2.046, "Molière": 2.073}, "formulas'_errors_in_%_of_r²SCAN's_distance": {"ZBL": 14.7, "Kr–C": 3.4, "Molière": 4.7}, "of_the_methods_but_Hartree–Fock": {"spread_in_%_of_r²SCAN's_distance": 2.9, "against_ZBL": "all stop the atoms closer together"}}, {"energy_eV": 10, "distance_Å": {"r²SCAN": 1.774, "LDA": 1.746, "PBE0": 1.774, "ωB97M-V": 1.782, "Hartree–Fock": 1.837, "MP2": 1.778, "CCSD(T)": 1.788, "ZBL": 1.833, "Kr–C": 1.716, "Molière": 1.762}, "formulas'_errors_in_%_of_r²SCAN's_distance": {"ZBL": 3.3, "Kr–C": -3.3, "Molière": -0.7}, "of_the_methods_but_Hartree–Fock": {"spread_in_%_of_r²SCAN's_distance": 2.4, "against_ZBL": "all stop the atoms closer together"}}, {"energy_eV": 30, "distance_Å": {"r²SCAN": 1.486, "LDA": 1.468, "PBE0": 1.485, "ωB97M-V": 1.492, "Hartree–Fock": 1.516, "MP2": 1.488, "CCSD(T)": 1.493, "ZBL": 1.481, "Kr–C": 1.425, "Molière": 1.486}, "formulas'_errors_in_%_of_r²SCAN's_distance": {"ZBL": -0.3, "Kr–C": -4.1, "Molière": 0.0}, "of_the_methods_but_Hartree–Fock": {"spread_in_%_of_r²SCAN's_distance": 1.7, "against_ZBL": "they disagree on the sign"}}, {"energy_eV": 100, "distance_Å": {"r²SCAN": 1.149, "LDA": 1.142, "PBE0": 1.149, "ωB97M-V": 1.152, "Hartree–Fock": 1.161, "MP2": 1.149, "CCSD(T)": 1.152, "ZBL": 1.145, "Kr–C": 1.121, "Molière": 1.193}, "formulas'_errors_in_%_of_r²SCAN's_distance": {"ZBL": -0.4, "Kr–C": -2.5, "Molière": 3.8}, "of_the_methods_but_Hartree–Fock": {"spread_in_%_of_r²SCAN's_distance": 0.8, "against_ZBL": "they disagree on the sign"}}, {"energy_eV": 300, "distance_Å": {"r²SCAN": 0.868, "LDA": 0.865, "PBE0": 0.868, "ωB97M-V": 0.869, "Hartree–Fock": 0.872, "MP2": 0.868, "CCSD(T)": 0.869, "ZBL": 0.878, "Kr–C": 0.866, "Molière": 0.937}, "formulas'_errors_in_%_of_r²SCAN's_distance": {"ZBL": 1.2, "Kr–C": -0.2, "Molière": 8.0}, "of_the_methods_but_Hartree–Fock": {"spread_in_%_of_r²SCAN's_distance": 0.5, "against_ZBL": "all stop the atoms closer together"}}, {"energy_eV": 1000, "distance_Å": {"r²SCAN": 0.622, "LDA": 0.621, "PBE0": 0.622, "ωB97M-V": 0.623, "Hartree–Fock": 0.623, "MP2": 0.622, "CCSD(T)": 0.622, "ZBL": 0.628, "Kr–C": 0.621, "Molière": 0.676}, "formulas'_errors_in_%_of_r²SCAN's_distance": {"ZBL": 0.9, "Kr–C": -0.2, "Molière": 8.6}, "of_the_methods_but_Hartree–Fock": {"spread_in_%_of_r²SCAN's_distance": 0.2, "against_ZBL": "all stop the atoms closer together"}}, {"energy_eV": 3000, "distance_Å": {"r²SCAN": 0.4384, "LDA": 0.4377, "PBE0": 0.4383, "ωB97M-V": 0.4385, "Hartree–Fock": 0.4389, "ZBL": 0.44, "Kr–C": 0.4367, "Molière": 0.4644}, "formulas'_errors_in_%_of_r²SCAN's_distance": {"ZBL": 0.4, "Kr–C": -0.4, "Molière": 5.9}, "of_the_methods_but_Hartree–Fock": {"spread_in_%_of_r²SCAN's_distance": 0.2, "against_ZBL": "all stop the atoms closer together"}}]}, "momentum_transfer_cross_section": {"about": "The classical scattering integral of 1 − cos θ over the impact area, at that energy in the centre-of-mass frame, by our own quadrature. A calculated curve counts only where it's positive, so the pair's attraction is left out. The nuclear stopping is the energy that the moving atom loses to one at rest, integrated over the impact area, and so is that area times half its loss in a head-on collision. It's for the elements' mean masses, and leaves out electronic stopping.", "values": [{"energy_eV": 100, "area_Å²": {"r²SCAN": 4.94, "LDA": 4.85, "PBE0": 4.93, "ωB97M-V": 4.95, "Hartree–Fock": 5.06, "MP2": 4.93, "CCSD(T)": 4.95, "ZBL": 4.81, "Kr–C": 4.58, "Molière": 5.11}, "formulas'_errors_in_%_of_r²SCAN's_area": {"ZBL": -2.6, "Kr–C": -7.3, "Molière": 3.5}, "nuclear_stopping": {"Br on Rb": {"energy_in_the_laboratory_eV": 193, "eV_Å²": {"r²SCAN": 477.0, "ZBL": 465.0}}, "Rb on Br": {"energy_in_the_laboratory_eV": 207, "eV_Å²": {"r²SCAN": 510.0, "ZBL": 497.0}}}}, {"energy_eV": 300, "area_Å²": {"r²SCAN": 2.9, "LDA": 2.88, "PBE0": 2.9, "ωB97M-V": 2.91, "Hartree–Fock": 2.94, "MP2": 2.9, "CCSD(T)": 2.91, "ZBL": 2.9, "Kr–C": 2.82, "Molière": 3.26}, "formulas'_errors_in_%_of_r²SCAN's_area": {"ZBL": 0.0, "Kr–C": -3.0, "Molière": 12.3}, "nuclear_stopping": {"Br on Rb": {"energy_in_the_laboratory_eV": 580, "eV_Å²": {"r²SCAN": 842.0, "ZBL": 842.0}}, "Rb on Br": {"energy_in_the_laboratory_eV": 621, "eV_Å²": {"r²SCAN": 901.0, "ZBL": 900.0}}}}, {"energy_eV": 1000, "area_Å²": {"r²SCAN": 1.5, "LDA": 1.49, "PBE0": 1.5, "ωB97M-V": 1.5, "Hartree–Fock": 1.5, "MP2": 1.5, "CCSD(T)": 1.5, "ZBL": 1.54, "Kr–C": 1.51, "Molière": 1.79}, "formulas'_errors_in_%_of_r²SCAN's_area": {"ZBL": 3.0, "Kr–C": 0.7, "Molière": 19.4}, "nuclear_stopping": {"Br on Rb": {"energy_in_the_laboratory_eV": 1935, "eV_Å²": {"r²SCAN": 1450.0, "ZBL": 1490.0}}, "Rb on Br": {"energy_in_the_laboratory_eV": 2070, "eV_Å²": {"r²SCAN": 1550.0, "ZBL": 1600.0}}}}, {"energy_eV": 3000, "area_Å²": {"r²SCAN": 0.787, "LDA": 0.785, "PBE0": 0.787, "ωB97M-V": 0.788, "Hartree–Fock": 0.789, "ZBL": 0.792, "Kr–C": 0.778, "Molière": 0.906}, "formulas'_errors_in_%_of_r²SCAN's_area": {"ZBL": 0.5, "Kr–C": -1.2, "Molière": 15.1}, "nuclear_stopping": {"Br on Rb": {"energy_in_the_laboratory_eV": 5805, "eV_Å²": {"r²SCAN": 2280.0, "ZBL": 2290.0}}, "Rb on Br": {"energy_in_the_laboratory_eV": 6209, "eV_Å²": {"r²SCAN": 2440.0, "ZBL": 2450.0}}}}]}, "electronic_states": {"about": "In r²SCAN. The screening is the energy as a share of the bare nuclei's repulsion. The spin is the excess of electrons with one spin over those with the other, or 2S. Where S² is well over S(S + 1), the determinant mixes several spin states, and its spin needn't be the true ground state's. Other methods' spins are given where their lowest configuration's differs. A dipole is positive if the second atom's end is. The next configuration's energy is over the lowest's, and is given only where one that was run lies within 1 eV. It has to differ in its numbers of σ, π, δ or φ electrons, or of doubly filled orbitals.", "values": [{"distance_Å": 0.3, "screening": 0.133, "electrons": "28 σ, 32 π, 12 δ", "spin": 0, "S²": 0.0, "highest_filled_level_eV": -5.28, "dipole_D": -0.23, "starts_tried": 5}, {"distance_Å": 0.35, "screening": 0.105, "electrons": "28 σ, 32 π, 12 δ", "spin": 0, "S²": 0.0, "highest_filled_level_eV": -4.64, "dipole_D": -1.62, "starts_tried": 10}, {"distance_Å": 0.4, "screening": 0.0834, "electrons": "28 σ, 32 π, 12 δ", "spin": 0, "S²": 0.63, "highest_filled_level_eV": -3.78, "dipole_D": 0.64, "next_configuration_eV": 0.92, "starts_tried": 11}, {"distance_Å": 0.45, "screening": 0.0672, "electrons": "28 σ, 32 π, 12 δ", "spin": 0, "S²": 0.0, "highest_filled_level_eV": -4.54, "dipole_D": 0.81, "starts_tried": 12}, {"distance_Å": 0.5, "screening": 0.0555, "electrons": "28 σ, 32 π, 12 δ", "spin": 0, "S²": 0.0, "highest_filled_level_eV": -5.21, "dipole_D": 0.69, "starts_tried": 8}, {"distance_Å": 0.6, "screening": 0.0366, "electrons": "30 σ, 32 π, 10 δ", "spin": 2, "S²": 2.0, "highest_filled_level_eV": -4.36, "dipole_D": 1.07, "next_configuration_eV": 0.83, "starts_tried": 19}, {"distance_Å": 0.7, "screening": 0.0244, "electrons": "30 σ, 32 π, 10 δ", "spin": 2, "S²": 2.0, "highest_filled_level_eV": -3.78, "dipole_D": 1.11, "next_configuration_eV": 0.76, "starts_tried": 19}, {"distance_Å": 0.8, "screening": 0.0172, "electrons": "30 σ, 32 π, 10 δ", "spin": 2, "S²": 2.0, "highest_filled_level_eV": -3.13, "dipole_D": 1.16, "next_configuration_eV": 0.69, "starts_tried": 16}, {"distance_Å": 0.9, "screening": 0.0127, "electrons": "30 σ, 32 π, 10 δ", "spin": 2, "S²": 2.0, "highest_filled_level_eV": -2.52, "dipole_D": 1.15, "next_configuration_eV": 0.6, "starts_tried": 17}, {"distance_Å": 1.0, "screening": 0.00949, "electrons": "30 σ, 32 π, 10 δ", "spin": 2, "S²": 2.0, "highest_filled_level_eV": -1.98, "dipole_D": 1.08, "next_configuration_eV": 0.21, "starts_tried": 18}, {"distance_Å": 1.1, "screening": 0.00711, "electrons": "31 σ, 32 π, 9 δ", "spin": 2, "S²": 2.0, "highest_filled_level_eV": -2.8, "dipole_D": 0.07, "next_configuration_eV": 0.53, "starts_tried": 16}, {"distance_Å": 1.2, "screening": 0.00532, "electrons": "31 σ, 32 π, 9 δ", "spin": 2, "S²": 2.0, "highest_filled_level_eV": -2.53, "dipole_D": 0.24, "spin_in_other_methods": {"LDA": 0, "ωB97M-V": 0, "MP2": 0, "CCSD(T)": 0}, "next_configuration_eV": 0.49, "starts_tried": 17}, {"distance_Å": 1.3, "screening": 0.004, "electrons": "32 σ, 32 π, 8 δ", "spin": 0, "S²": 0.0, "highest_filled_level_eV": -2.88, "dipole_D": -0.22, "next_configuration_eV": 0.07, "starts_tried": 15}, {"distance_Å": 1.4, "screening": 0.00304, "electrons": "32 σ, 32 π, 8 δ", "spin": 0, "S²": 0.0, "highest_filled_level_eV": -2.83, "dipole_D": -0.2, "next_configuration_eV": 0.09, "starts_tried": 12}, {"distance_Å": 1.5, "screening": 0.0023, "electrons": "32 σ, 32 π, 8 δ", "spin": 2, "S²": 2.0, "highest_filled_level_eV": -2.88, "dipole_D": -0.18, "starts_tried": 13}, {"distance_Å": 1.6, "screening": 0.00175, "electrons": "32 σ, 32 π, 8 δ", "spin": 2, "S²": 2.0, "highest_filled_level_eV": -2.67, "dipole_D": 0.51, "spin_in_other_methods": {"LDA": 0, "ωB97M-V": 0, "MP2": 0}, "next_configuration_eV": 0.0, "starts_tried": 12}, {"distance_Å": 1.8, "screening": 0.000856, "electrons": "32 σ, 32 π, 8 δ", "spin": 0, "S²": 0.0, "highest_filled_level_eV": -3.02, "dipole_D": 2.99, "starts_tried": 8}, {"distance_Å": 2.0, "screening": 0.000268, "electrons": "32 σ, 32 π, 8 δ", "spin": 0, "S²": 0.0, "highest_filled_level_eV": -3.96, "dipole_D": 5.0, "starts_tried": 5}, {"distance_Å": 2.2, "screening": -0.000116, "electrons": "32 σ, 32 π, 8 δ", "spin": 0, "S²": 0.0, "highest_filled_level_eV": -4.65, "dipole_D": 6.48, "starts_tried": 5}, {"distance_Å": 2.4, "screening": -0.00036, "electrons": "32 σ, 32 π, 8 δ", "spin": 0, "S²": 0.0, "highest_filled_level_eV": -5.02, "dipole_D": 7.73, "starts_tried": 5}]}, "convergence_with_the_basis": [{"distance_Å": 0.45, "r²SCAN_eV": {"double_zeta": 2809.4, "triple_zeta": 2785.8, "quadruple_zeta": 2784.0}, "triple_over_quadruple_in_%": 0.1}, {"distance_Å": 0.9, "r²SCAN_eV": {"double_zeta": 264.2, "triple_zeta": 262.6, "quadruple_zeta": 261.8}, "triple_over_quadruple_in_%": 0.3}, {"distance_Å": 1.5, "r²SCAN_eV": {"double_zeta": 28.77, "triple_zeta": 28.57, "quadruple_zeta": 28.5}, "triple_over_quadruple_in_%": 0.3}, {"distance_Å": 2.0, "r²SCAN_eV": {"double_zeta": 2.483, "triple_zeta": 2.502, "quadruple_zeta": 2.485}, "triple_over_quadruple_in_%": 0.7}], "against_VASP": {"about": "How close VASP's PAW files can come. These are other runs than those above: r²SCAN without spin and with Fermi smearing of 0.3 eV, for the pair and its atoms, so that both codes treat spin and occupations alike. The values are free energies. VASP had its PBE-made files, a cubic box of 11 Å and the stated cutoff. Its error is against PySCF with all electrons, and includes those of its frozen cores, its overlapping spheres, its cutoff and its box, and that of PySCF's basis. The box's reached 3.5% in tests with Cs, at 3 eV. VASP's error is given as a percentage only where the all-electron repulsion is over 3 eV. A null is a run that didn't converge or finish, as VASP's may not where its spheres overlap far.", "values": [{"distance_Å": 1.0, "all_electrons_eV": 177.3, "VASP_eV": {"Br and Rb_pv at 400 eV": 105.8, "Br and Rb_sv at 400 eV": 150.4, "Br_GW and Rb_sv_GW at 900 eV": 173.6}, "error_in_%": {"Br and Rb_pv at 400 eV": -40.3, "Br and Rb_sv at 400 eV": -15.2, "Br_GW and Rb_sv_GW at 900 eV": -2.1}}, {"distance_Å": 1.1, "all_electrons_eV": 121.0, "VASP_eV": {"Br and Rb_pv at 400 eV": 76.07, "Br and Rb_sv at 400 eV": 107.2, "Br_GW and Rb_sv_GW at 900 eV": 122.1}, "error_in_%": {"Br and Rb_pv at 400 eV": -37.1, "Br and Rb_sv at 400 eV": -11.4, "Br_GW and Rb_sv_GW at 900 eV": 0.9}}, {"distance_Å": 1.2, "all_electrons_eV": 83.05, "VASP_eV": {"Br and Rb_pv at 400 eV": 55.72, "Br and Rb_sv at 400 eV": 76.96, "Br_GW and Rb_sv_GW at 900 eV": 85.08}, "error_in_%": {"Br and Rb_pv at 400 eV": -32.9, "Br and Rb_sv at 400 eV": -7.3, "Br_GW and Rb_sv_GW at 900 eV": 2.4}}, {"distance_Å": 1.3, "all_electrons_eV": 57.57, "VASP_eV": {"Br and Rb_pv at 400 eV": 41.89, "Br and Rb_sv at 400 eV": 55.55, "Br_GW and Rb_sv_GW at 900 eV": 59.3}, "error_in_%": {"Br and Rb_pv at 400 eV": -27.2, "Br and Rb_sv at 400 eV": -3.5, "Br_GW and Rb_sv_GW at 900 eV": 3.0}}, {"distance_Å": 1.4, "all_electrons_eV": 40.6, "VASP_eV": {"Br and Rb_pv at 400 eV": 32.44, "Br and Rb_sv at 400 eV": 40.39, "Br_GW and Rb_sv_GW at 900 eV": 41.76}, "error_in_%": {"Br and Rb_pv at 400 eV": -20.1, "Br and Rb_sv at 400 eV": -0.5, "Br_GW and Rb_sv_GW at 900 eV": 2.9}}, {"distance_Å": 1.5, "all_electrons_eV": 28.96, "VASP_eV": {"Br and Rb_pv at 400 eV": 25.64, "Br and Rb_sv at 400 eV": 29.37, "Br_GW and Rb_sv_GW at 900 eV": 29.66}, "error_in_%": {"Br and Rb_pv at 400 eV": -11.5, "Br and Rb_sv at 400 eV": 1.4, "Br_GW and Rb_sv_GW at 900 eV": 2.4}}, {"distance_Å": 1.6, "all_electrons_eV": 20.48, "VASP_eV": {"Br and Rb_pv at 400 eV": 19.93, "Br and Rb_sv at 400 eV": 21.02, "Br_GW and Rb_sv_GW at 900 eV": 20.85}, "error_in_%": {"Br and Rb_pv at 400 eV": -2.7, "Br and Rb_sv at 400 eV": 2.6, "Br_GW and Rb_sv_GW at 900 eV": 1.8}}, {"distance_Å": 1.8, "all_electrons_eV": 9.277, "VASP_eV": {"Br and Rb_pv at 400 eV": 10.36, "Br and Rb_sv at 400 eV": 9.649, "Br_GW and Rb_sv_GW at 900 eV": 9.37}, "error_in_%": {"Br and Rb_pv at 400 eV": 11.7, "Br and Rb_sv at 400 eV": 4.0, "Br_GW and Rb_sv_GW at 900 eV": 1.0}}, {"distance_Å": 2.0, "all_electrons_eV": 2.942, "VASP_eV": {"Br and Rb_pv at 400 eV": 3.868, "Br and Rb_sv at 400 eV": 3.151, "Br_GW and Rb_sv_GW at 900 eV": 2.999}}, {"distance_Å": 2.2, "all_electrons_eV": -0.538, "VASP_eV": {"Br and Rb_pv at 400 eV": 0.023, "Br and Rb_sv at 400 eV": -0.407, "Br_GW and Rb_sv_GW at 900 eV": -0.475}}]}, "run_times": ["a free atom's levels in PySCF, in r²SCAN and then Hartree–Fock, to choose its frozen core, 2 runs (1 atoms): 5 s each on 16 vCPUs (AMD EPYC).", "all-electron runs of a free atom in PySCF: a search of its configurations in r²SCAN, and then LDA, PBE0, ωB97M-V, Hartree–Fock, MP2 and CCSD(T), 2 runs (1 atoms): 13 to 39 s each on 16 vCPUs (AMD EPYC).", "all-electron runs of the pair at each distance in PySCF: a search of its configurations in r²SCAN, and then LDA, PBE0, ωB97M-V, Hartree–Fock, MP2 and CCSD(T) (2 atoms): 2,885 s on 32 vCPUs (AMD EPYC).", "a search of the pair's configurations, in all-electron Hartree–Fock in PySCF (2 atoms): 1,361 s on 16 vCPUs (AMD EPYC).", "all-electron r²SCAN single points without spin in PySCF, of the pair and its atoms (2 atoms): 105 s on 16 vCPUs (AMD EPYC)."]}